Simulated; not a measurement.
{"formula": "ZrCo4Si2", "space_group": "P4_2/mnm", "property": "magnetic ground state among collinear orders", "method": {"name": "r²SCAN", "program": "dft", "known_error": "On metals of V to Ni other than oxides and halides in our tests, it told rightly whether a magnet has a net moment or is an antiferromagnet in 82 of 96, made strong magnets' net moments 14% too large on average, and gave moments to 13 of 22 that have no magnetic order. Its competing phases and elements may have used any of our builds. Put on one zero, their energies agreed within 0.13 meV per atom in nine of ten, but about one magnetic run in fifty ended in another state."}, "notes": ["The moments are spins alone, and a site's is that within a sphere whose radius is about 0.4 of its atom's shortest bond.", "Moments that are too large can reverse the polarisation's sign, as they do in iron.", "r²SCAN puts the magnetic metals Cr, Fe and Co too low in energy beside many of their compounds, so one that has been made can seem unstable, most of all where that element is among its competing phases.", "In our tests r²SCAN made most magnetic metals' net moments too large, a few by over half. A weak moment can be several times too large, and even a large one may not be real."], "caution": "Some of these results are doubtful; see the notes after them.", "values": {"magnetic_order": "ferromagnetic", "kind_of_order_is_decided_in_this_method": true, "net_moment_μB_per_formula_unit": 5.83, "magnetisation_T": 0.77, "site_moments_μB": {"Zr": 0.05, "Co": 1.55}, "spin_polarisation_at_fermi_level_percent": -23, "list_of_orders": [{"order": "parallel spins", "energy_meV_per_magnetic_atom": 0}, {"order": "spins opposed in none of the Co–Co pairs at 2.43 Å, half at 2.49 Å, none at 2.55 Å and half at 4.28 Å", "energy_meV_per_magnetic_atom": 35}, {"order": "spins opposed in none of the Co–Co pairs at 2.43 Å, all at 2.49 Å, none at 2.55 Å and all at 4.28 Å", "energy_meV_per_magnetic_atom": 42}, {"order": "spins opposed in 1/4 of the Co–Co pairs at 2.43 Å, 1/4 at 2.49 Å, 1/4 at 2.55 Å and half at 4.28 Å", "energy_meV_per_magnetic_atom": 49}, {"order": "spins opposed in all of the Co–Co pairs at 2.43 Å, none at 2.49 Å, half at 2.55 Å and none at 4.28 Å (1.2 μB on Co)", "energy_meV_per_magnetic_atom": 70}]}, "structure": {"cell": {"a": 6.867, "c": 3.751}, "sites": [["Zr", "2a", 0, 0, 0], ["Co", "8i", 0.1515, 0.5919, 0], ["Si", "4f", 0.2848, 0.2848, 0]], "relaxed_in": "r²SCAN", "starting_structure": "a calculated one from the Alexandria database"}, "ground_state": {"method": "r²SCAN", "program": "dft", "energy_above_hull_meV_per_atom": 54}, "notes_on_the_results": {"notes": ["By their coarse meshes of k-points, the list's energies can be several meV off.", "The polarisation is averaged over about 0.1 eV, and is negative since it favours the minority spin.", "This is the lowest state found from 20 collinear starts. The list's distances and energies, per Co, are from rougher runs with fewer k-points, on the structure relaxed from parallel spins. With the two compared states relaxed and with the full k-points, the best other state lies 19.4 meV per Co higher. The list leaves out further states, from +83 up.", "The best other state, which lay at +35 meV per Co in the rougher runs, has relaxed into a structure that differs from the ground state's by a strain of up to 1.8% and shifts of up to 0.05 Å. A start with parallel spins that is relaxed from there reaches no clearly lower form."]}}